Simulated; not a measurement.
{"formula": "YPdBi", "space_group": "F-43m", "property": "point defect", "of": {"defect": "O on Bi's site"}, "method": {"name": "HSE06 supercell at one k-point, with the atoms held where r²SCAN left them after a search in PBEsol, and corrected for its size", "program": "VASP 6.6.1, with our DFT code for the band gap and the permittivities, and pydefect 0.10.1 for the correction", "known_error": "Twenty donors' levels were 0.13 eV from measured ones on average, but the eight deeper than 0.1 eV were 0.3 off and the worst 1.2."}, "notes": ["Only the nearest neighbours are listed, so longer bonds may be left out.", "The remaining notes are on the crystal's structure and ground state.", "The ground state's two gaps alone don't show whether spin–orbit coupling has inverted the bands.", "Without spin–orbit coupling, the gap in r²SCAN of a compound of Pb, Bi or Po can be far wider than the real one, as it is in PbTe and Bi₂Te₃.", "With spin–orbit coupling a gap in r²SCAN is usually too narrow, unless the bands are inverted, so it needn't be nearer the real one than the gap without."], "caution": "Some of these results are doubtful; see the notes after them.", "values": {"host_band_gap_eV": 0.3, "further_charges_may_be_stable": true}, "structure": {"cell": {"a": 6.686}, "sites": [["Y", "4a", 0, 0, 0], ["Pd", "4c", 0.25, 0.25, 0.25], ["Bi", "4b", 0.5, 0.5, 0.5]], "relaxed_in": "r²SCAN", "starting_structure": "a calculated one from the Materials Project"}, "ground_state": {"method": "r²SCAN", "program": "our DFT code", "energy_above_hull_meV_per_atom": 0, "magnetic_order": "none"}, "notes_on_the_results": {"notes": ["Charges from +1 to −1 were calculated, in a supercell of 48 atoms whose images lie 11.6 Å apart. There, at one mean-value k-point, away from Γ, VASP relaxed nine defect structures with PBEsol, and then, with r²SCAN, the best at each charge that the defect held. A relaxation stops, often at its first step in the second functional, once it is predicted to gain under 4 meV more in the first or 8 meV in the second, and that gain is counted. One that runs out of steps may have up to 50 meV left. The size correction (after Kumagai and Oba) uses a static permittivity of 19.9, from our DFT code's perturbation theory with r²SCAN. That functional gives this crystal a direct gap of only 0.18 eV, so the permittivity is a rough one, from a coarse k-mesh that avoids the points of high symmetry.", "VASP then ran HSE06 on two of the defect's structures and on the perfect cell, with the atoms held. Those are the states that were stable in r²SCAN or might become so, and the hybrid hasn't tested any other charge. The valence-band top is the perfect cell's highest level, moved by r²SCAN's step from its k-point to the true top, and the gap of 0.3 eV is HSE06's by our DFT code. These values leave out spin–orbit coupling, which narrows the ground state's gap by 0.12 eV.", "A carrier that is widely spread in r²SCAN isn't shown to be localised in the hybrid. In so small a cell its exchange with itself and the size correction then make its level too deep, so that isn't settled. In our tests such acceptors came out 0.15 to 0.35 eV deeper than measured.", "As the Fermi level rises through the gap, the defect's charge goes from 0 to −1. (0/−1) isn't settled, and came out 0.04 eV above the valence-band top and 0.27 eV below the conduction-band bottom. No positive state was found to be stable in the gap.", "Counting from the valence-band top, the study from r²SCAN's energies, in the same gap, has (0/−1) shallow, under 0.01 eV from the valence-band top by a hydrogen-like model. Not all of that study's levels are settled.", "At a charge of 0, with one unpaired electron and 55% of the atoms' spin on four Y and one Pd, it has 3 Y at 2.21 Å and 1 Pd at 3.08 Å, where Bi had 4 Pd at 2.90 Å and 6 Y at 3.34 Å (of which 3 Y are now 4.53 to 4.56 Å away and 3 Pd are now 3.15 to 4.56 Å away), and lies 1.6 Å off the site. At a charge of −1, it has 3 Y at 2.18 Å and 1 Pd at 3.09 Å, where Bi had 4 Pd at 2.90 Å and 6 Y at 3.34 Å (of which 3 Y are now 4.56 to 4.63 Å away and 3 Pd are now 3.19 to 4.65 Å away), and lies 1.8 Å off the site.", "The study in r²SCAN has this doubt. By a count of its electrons it could be a donor, but no run at a positive charge gave a state that is counted. r²SCAN's valence band lies above HSE06's, and may cover a donor level. So any level near that band may be wrong, and a positive charge may be stable."]}, "run_times": {"this_property": ["Our DFT code, r²SCAN single point (3 atoms, 5×5×5 k-mesh): 5 s on 4 vCPUs (AMD EPYC).", "Our DFT code, HSE06 single point with band energies, 4 runs (3 atoms, 6×6×6 k-mesh): from 14 s (bands at 1 k-point) to 19 s (bands at 2 k-points) on 16 vCPUs (AMD EPYC), summing to 68 s.", "Our DFT code, r²SCAN single point with band energies (3 atoms, 6×6×6 k-mesh, bands at 4 k-points): 6 s on 4 vCPUs (AMD EPYC).", "Our DFT code, r²SCAN DFPT permittivity and Born charges with their ground state (3 atoms, 5×5×5 k-mesh): 35 s on 4 vCPUs (AMD EPYC).", "Our DFT code, r²SCAN DFPT Γ-point phonons with their ground state (3 atoms, 5×5×5 k-mesh): 47 s on 4 vCPUs (AMD EPYC).", "pydefect, finite-size charge corrections, 9 runs: 2 s each on 4 vCPUs (Intel Xeon), summing to 18 s.", "Its runs, timed or not, include those on the perfect crystal, and the semilocal search for the defect's structures."]}}